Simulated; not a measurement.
{"formula": "Bi2Te3", "space_group": "R-3c", "property": "band gap", "method": {"name": "HSE06, without phonons or spin–orbit coupling, but for the values that name the coupling", "program": "dft", "known_error": "In our tests on 56 compounds of Tl, Pb or Bi, HSE06 without spin–orbit coupling missed the measured gap by 0.5 eV on average, and was usually too wide."}, "notes": ["HSE06's band edges were sought on its k-mesh, at points where the ground state's bands lie at or near their edges, and where its own levels pointed to a narrower gap. So a place that symmetry doesn't fix is usually taken from those bands, and is only rough.", "The change that spin–orbit coupling makes to the gap is from HSE06 made self-consistent with it.", "The gap with the coupling is the one to compare with measurement.", "In our tests on 16 gaps under 4 eV, HSE06 with the coupling was 0.2 eV narrower than measured on average, and it can be 1 eV narrower in an ionic crystal.", "Coordinates of k are in the reciprocal axes of the conventional cell.", "The remaining notes are on the crystal's structure and ground state.", "The ground state's two gaps alone don't show whether spin–orbit coupling has inverted the bands."], "caution": "Some of these results are doubtful; see the notes after them.", "structure": {"cell": {"a": 7.856, "c": 21.165}, "sites": [["Bi", "12c", 0, 0, 0.1538], ["Te", "18e", 0.3039, 0, 0.25]], "relaxed_in": "r²SCAN+rVV10", "starting_structure": "a calculated one from the Alexandria database"}, "values": {"band_gap_eV": 0.82, "gap_type": "indirect", "valence_top_at": "Γ", "conduction_bottom_at": "near k = (0, 0.32, 0.83)", "least_direct_gap_eV": 1.08, "least_direct_gap_at": "near k = (0.14, 0.14, 0)", "band_gap_with_spin_orbit_eV": 0.32, "least_direct_gap_with_spin_orbit_eV": 0.38}, "measured": ["Measured on Bi2Te3 (rhombohedral): band gap 0.15 eV (approximate).", "Measured on Bi2Te3 (rhombohedral tetradymite, R-3m): band gap 0.15 eV (spectroscopy).", "Measured on Bi2Te3 (R-3m): band gap 0.15 eV (300 K).", "Measured on Bi2Te3 (R-3m): smallest direct gap 0.18 eV."], "ground_state": {"method": "r²SCAN+rVV10", "program": "dft", "energy_above_hull_meV_per_atom": 110, "band_gap_eV": 0.61, "band_gap_with_spin_orbit_eV": 0.24, "magnetic_order": "none"}, "notes_on_the_results": {"notes": ["In so narrow a gap the coupling may have inverted the bands, which this calculation doesn't check.", "The remaining notes are on the crystal's structure and ground state.", "The crystal lies 110 meV per atom above another structure of this formula, a measured one (COD 9012064) in space group R-3m."]}, "run_times": {"this_property": ["HSE06 single point with band energies, 2 runs (10 atoms, bands at 6 k-points): 25 s (25 k-points) and 42 s (50 k-points) on 16 vCPUs (AMD EPYC).", "HSE06+SOC single point with band energies, 4 runs (10 atoms, 25 k-points): from 2.3 min (bands at 6 k-points) to 8.3 min (bands at 5 k-points) on 32 vCPUs, summing to 16 min.", "Together these used 9.0 vCPU-hours."]}}